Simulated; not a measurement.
{"material": "amorphous AlErO₃ on monolayer MoTe₂", "family": "amorphous insulators on monolayer channels", "design": {"channel": "MoTe2", "host": "Al", "guest": "Er", "share": 0.5, "nitrogen": 0}, "what": "one cell of amorphous AlErO₃", "formula": "Al22Er22O66", "method": "Quenched from the melt with the learned potential PET-MAD, which also gave the vibrations, and relaxed with its cell in r²SCAN (our DFT code). The gap with vibrations is from one snapshot, so its difference from the gap at rest is noisy. A gap is at Γ. It passes over one filled level for every 20 anions, and up to as many empty ones that are spread over fewer than ten atoms. The optical permittivity is from r²SCAN in VASP.", "check_against_measurements": {"summary": "This method failed its check, against 20 barriers for holes by photoemission on MoS₂ and WS₂ of one or more layers. A change of insulator was 1.31 eV off (root mean square), where 0.5 was allowed and predicting no change gives 1.28. The values were 1.0 eV off, and the worst, one each of TiO₂ and ZnO, 2.5 eV. Three changes of channel on silica were 0.95 eV off, against 0.57. Six conduction edges by internal photoemission were from 0.4 eV too low to 1.4 eV too high. These figures are from before hydrogen was tethered to the anions in the melt. The channel's gap, which the barrier for electrons subtracts, is unchecked, as are the density, the permittivity and the bonds.", "properties": {}}, "known_limit": "Where our DFT code holds a lanthanide's 4f shell in the core, it uses pslibrary's PAW files with an added f projector. That projector was set by agreement with VASP, so a repeat in VASP isn't wholly independent.", "caveats": ["The learned potential treated Er as Y. DFT has Er with its 4f shell in the core, so the edges leave out any 4f levels.", "By our own rule, a cell is partly crystallised if its cations' strongest Bragg peak is over half a perfect crystal's. Glassy ones have 0.15 to 0.4 of it, and some lie between.", "The hybrid's gaps of these glasses can miss those of real films by about 2 eV either way. Silica's is 9.9 eV against a measured 8.9 (Afanas'ev and Stesmans, 2000)."], "quench_ps": 14.1, "partly_crystallised": false, "density_g_cm3": 6.061, "optical_permittivity_zz": 3.173, "gap_ev": {"r2scan": 4.051, "hse06": 5.075, "dielectric_dependent_pbe0": 6.418, "dielectric_dependent_pbe0_with_vibrations": 6.221}, "cations": {"Al": {"anions_around": 4.136, "median_bond_angstrom": 1.776}, "Er": {"anions_around": 6.455, "median_bond_angstrom": 2.272}}, "largest_force_left_ev_angstrom": 0.033, "structure_from_learned_potential": {"lattice_angstrom": [[11.478, 0.0, 0.0], [0.0, 11.478, 0.0], [0.0, 0.0, 11.478]], "sites_fractional": [["O", 0.7709, 0.1594, 0.0184], ["Er", 0.5055, 0.2621, 0.2691], ["O", 0.3653, 0.7082, 0.659], ["O", 0.1984, 0.2425, 0.2696], ["O", 0.1056, 0.7153, 0.1697], ["Er", 0.4292, 0.9574, 0.3332], ["Er", 0.4508, 0.6216, 0.3301], ["Er", 0.3057, 0.7526, 0.8297], ["Al", 0.1453, 0.9493, 0.3556], ["O", 0.8897, 0.1725, 0.6083], ["Al", 0.1513, 0.9353, 0.961], ["O", 0.0144, 0.8776, 0.3891], ["O", 0.7394, 0.4457, 0.9701], ["O", 0.8201, 0.9407, 0.1331], ["O", 0.1646, 0.8828, 0.8127], ["O", 0.3737, 0.3216, 0.1274], ["Al", 0.1614, 0.4733, 0.9463], ["O", 0.0992, 0.0173, 0.2255], ["Er", 0.6973, 0.7956, 0.1723], ["O", 0.2113, 0.307, 0.5066], ["Al", 0.3647, 0.5618, 0.6122], ["Al", 0.8755, 0.4719, 0.9046], ["Al", 0.2353, 0.1889, 0.4195], ["O", 0.4824, 0.5036, 0.9781], ["O", 0.6828, 0.1594, 0.269], ["O", 0.6512, 0.6524, 0.3264], ["O", 0.0289, 0.658, 0.7027], ["Al", 0.4697, 0.3567, 0.0082], ["O", 0.8262, 0.5603, 0.4649], ["O", 0.9633, 0.1886, 0.3289], ["Er", 0.9798, 0.8631, 0.1893], ["Al", 0.8779, 0.1825, 0.4557], ["O", 0.1744, 0.08, 0.9835], ["O", 0.2896, 0.467, 0.3242], ["O", 0.4646, 0.7512, 0.928], ["Er", 0.0603, 0.2158, 0.9041], ["O", 0.2604, 0.8546, 0.0282], ["Al", 0.9272, 0.4462, 0.4548], ["O", 0.5634, 0.2806, 0.4506], ["O", 0.9888, 0.5415, 0.9783], ["Al", 0.8641, 0.0524, 0.7002], ["O", 0.5644, 0.0358, 0.4757], ["O", 0.8634, 0.7104, 0.2467], ["O", 0.7336, 0.0292, 0.7701], ["Er", 0.5248, 0.7945, 0.602], ["Al", 0.79, 0.6803, 0.3818], ["Al", 0.0871, 0.5205, 0.6688], ["Al", 0.073, 0.1656, 0.2208], ["O", 0.6678, 0.2781, 0.8084], ["O", 0.8595, 0.7845, 0.8372], ["O", 0.8447, 0.4381, 0.2023], ["Er", 0.6385, 0.4535, 0.4586], ["O", 0.8246, 0.3282, 0.4507], ["Al", 0.533, 0.8869, 0.9024], ["Er", 0.1173, 0.0146, 0.6778], ["O", 0.9827, 0.4344, 0.5959], ["O", 0.9684, 0.0586, 0.8145], ["O", 0.5475, 0.4488, 0.2768], ["Er", 0.8373, 0.9504, 0.9316], ["O", 0.4502, 0.0895, 0.1798], ["O", 0.814, 0.0368, 0.4315], ["O", 0.0521, 0.4715, 0.369], ["O", 0.8249, 0.5262, 0.773], ["Er", 0.5559, 0.1215, 0.7855], ["Al", 0.4655, 0.6453, 0.0373], ["O", 0.2088, 0.6199, 0.9143], ["O", 0.2203, 0.3234, 0.9411], ["O", 0.4707, 0.5529, 0.5029], ["O", 0.5029, 0.9115, 0.7539], ["O", 0.6017, 0.3031, 0.0762], ["Er", 0.3424, 0.1417, 0.0267], ["O", 0.3811, 0.1475, 0.4011], ["Al", 0.2516, 0.382, 0.2011], ["Er", 0.6255, 0.0582, 0.0998], ["O", 0.9391, 0.9428, 0.6182], ["O", 0.4104, 0.4725, 0.7268], ["Er", 0.2991, 0.3115, 0.7522], ["O", 0.4595, 0.7949, 0.4202], ["O", 0.2146, 0.5307, 0.5696], ["O", 0.605, 0.6588, 0.0937], ["Er", 0.5976, 0.5086, 0.7808], ["Er", 0.0281, 0.7138, 0.8853], ["O", 0.6151, 0.9368, 0.2679], ["O", 0.1721, 0.1702, 0.7451], ["Al", 0.1907, 0.4434, 0.441], ["O", 0.6558, 0.8893, 0.9944], ["Er", 0.8314, 0.6917, 0.6752], ["O", 0.8917, 0.3198, 0.875], ["O", 0.4357, 0.1819, 0.6541], ["O", 0.4361, 0.2561, 0.8965], ["O", 0.37, 0.678, 0.1553], ["O", 0.1767, 0.0503, 0.467], ["Al", 0.7368, 0.2885, 0.9414], ["Al", 0.8952, 0.9094, 0.4777], ["Er", 0.0094, 0.5494, 0.1879], ["Al", 0.6747, 0.0402, 0.368], ["O", 0.1266, 0.4389, 0.7908], ["Al", 0.4871, 0.168, 0.514], ["O", 0.0052, 0.2233, 0.0996], ["Er", 0.6717, 0.493, 0.1432], ["O", 0.7979, 0.7929, 0.4869], ["O", 0.0141, 0.8789, 0.998], ["O", 0.6393, 0.674, 0.6897], ["Er", 0.824, 0.3455, 0.6814], ["Al", 0.2475, 0.7733, 0.1576], ["O", 0.1597, 0.4612, 0.1101], ["O", 0.6652, 0.4239, 0.634], ["Er", 0.8399, 0.2502, 0.1876], ["O", 0.4894, 0.0323, 0.9499], ["O", 0.259, 0.8667, 0.2886]]}, "structure_after_r2scan": {"lattice_angstrom": [[11.5, -0.069, 0.353], [-0.069, 11.29, -0.045], [0.353, -0.045, 11.258]], "sites_fractional": [["O", 0.7865, 0.1445, 0.022], ["Er", 0.5036, 0.2631, 0.2631], ["O", 0.3742, 0.7155, 0.6566], ["O", 0.1973, 0.2429, 0.2667], ["O", 0.1135, 0.7197, 0.1729], ["Er", 0.4252, 0.9571, 0.3353], ["Er", 0.455, 0.6162, 0.3259], ["Er", 0.3183, 0.7617, 0.8331], ["Al", 0.138, 0.9496, 0.3514], ["O", 0.8775, 0.1756, 0.6145], ["Al", 0.1547, 0.937, 0.957], ["O", 0.0053, 0.8742, 0.3861], ["O", 0.7838, 0.4015, 0.0366], ["O", 0.8243, 0.9348, 0.1389], ["O", 0.1691, 0.8794, 0.8062], ["O", 0.3778, 0.3182, 0.1211], ["Al", 0.1598, 0.4777, 0.9384], ["O", 0.0931, 0.0186, 0.2217], ["Er", 0.6963, 0.8011, 0.1732], ["O", 0.2128, 0.3131, 0.5061], ["Al", 0.3579, 0.5675, 0.6104], ["Al", 0.8786, 0.4614, 0.9164], ["Al", 0.2296, 0.19, 0.4191], ["O", 0.4968, 0.4962, 0.9674], ["O", 0.6796, 0.1651, 0.2649], ["O", 0.6524, 0.6482, 0.3314], ["O", 0.0159, 0.6532, 0.6982], ["Al", 0.4802, 0.346, 0.9975], ["O", 0.8229, 0.5687, 0.4779], ["O", 0.9566, 0.2003, 0.3286], ["Er", 0.9794, 0.8592, 0.1887], ["Al", 0.8684, 0.1875, 0.4601], ["O", 0.1776, 0.0849, 0.9763], ["O", 0.2994, 0.4691, 0.3165], ["O", 0.482, 0.741, 0.9171], ["Er", 0.0617, 0.2195, 0.8964], ["O", 0.2684, 0.8621, 0.0213], ["Al", 0.9174, 0.4483, 0.436], ["O", 0.553, 0.2819, 0.4459], ["O", 0.9882, 0.5441, 0.9839], ["Al", 0.8604, 0.0543, 0.7085], ["O", 0.5562, 0.0321, 0.478], ["O", 0.8582, 0.7022, 0.2395], ["O", 0.7308, 0.0252, 0.788], ["Er", 0.5342, 0.8014, 0.5895], ["Al", 0.7869, 0.6832, 0.3876], ["Al", 0.0774, 0.5152, 0.6617], ["Al", 0.0696, 0.1703, 0.2181], ["O", 0.6693, 0.2756, 0.8183], ["O", 0.8609, 0.7836, 0.8421], ["O", 0.8614, 0.4449, 0.2623], ["Er", 0.6356, 0.4492, 0.4639], ["O", 0.8084, 0.3299, 0.465], ["Al", 0.5499, 0.8842, 0.8948], ["Er", 0.1111, 0.0099, 0.6763], ["O", 0.9721, 0.4355, 0.5855], ["O", 0.969, 0.0566, 0.8152], ["O", 0.5643, 0.4455, 0.2663], ["Er", 0.8431, 0.9505, 0.9403], ["O", 0.4454, 0.0853, 0.1822], ["O", 0.806, 0.0415, 0.4307], ["O", 0.0612, 0.4793, 0.3663], ["O", 0.7991, 0.5257, 0.8043], ["Er", 0.5548, 0.123, 0.7845], ["Al", 0.4843, 0.6397, 0.0336], ["O", 0.2078, 0.6267, 0.9024], ["O", 0.2173, 0.3287, 0.9308], ["O", 0.4678, 0.5457, 0.498], ["O", 0.51, 0.9123, 0.7482], ["O", 0.5954, 0.2663, 0.0576], ["Er", 0.3458, 0.1313, 0.0291], ["O", 0.3749, 0.1441, 0.4037], ["Al", 0.2546, 0.3838, 0.1938], ["Er", 0.6223, 0.0616, 0.0968], ["O", 0.9334, 0.9449, 0.6176], ["O", 0.3963, 0.4781, 0.7272], ["Er", 0.3022, 0.3056, 0.7501], ["O", 0.4578, 0.7895, 0.4127], ["O", 0.2113, 0.5406, 0.5657], ["O", 0.6203, 0.6523, 0.0905], ["Er", 0.5757, 0.5252, 0.7744], ["Er", 0.0304, 0.714, 0.8761], ["O", 0.61, 0.9412, 0.2651], ["O", 0.1697, 0.169, 0.7349], ["Al", 0.1931, 0.4489, 0.4372], ["O", 0.6584, 0.8878, 0.0003], ["Er", 0.8264, 0.6851, 0.6853], ["O", 0.8924, 0.3139, 0.8615], ["O", 0.4327, 0.1792, 0.6594], ["O", 0.4295, 0.2475, 0.8892], ["O", 0.381, 0.6825, 0.1506], ["O", 0.1643, 0.0509, 0.4666], ["Al", 0.7397, 0.2709, 0.9494], ["Al", 0.8848, 0.9146, 0.4787], ["Er", 0.0219, 0.554, 0.1914], ["Al", 0.6708, 0.0443, 0.3654], ["O", 0.1103, 0.4388, 0.7891], ["Al", 0.478, 0.1662, 0.5136], ["O", 0.0085, 0.2338, 0.0974], ["Er", 0.7094, 0.5186, 0.1761], ["O", 0.7789, 0.8031, 0.4872], ["O", 0.0178, 0.8754, 0.9972], ["O", 0.6366, 0.6804, 0.6819], ["Er", 0.8139, 0.3521, 0.6833], ["Al", 0.2564, 0.7772, 0.154], ["O", 0.168, 0.4677, 0.1059], ["O", 0.6522, 0.4234, 0.6412], ["Er", 0.8412, 0.2606, 0.1836], ["O", 0.4952, 0.0276, 0.9488], ["O", 0.2601, 0.8732, 0.2859]]}, "run_times": ["r²SCAN and HSE06 on the channel in our DFT code, 2 runs (3 to 12 atoms): 17 to 235 s each on 16 vCPUs (AMD EPYC, Intel Xeon).", "melt, quench and vibrations of the glass with PET-MAD, 6 runs (110 atoms): 2,322 to 3,211 s each on 4 vCPUs (AMD EPYC).", "r²SCAN relaxation of the glass in our DFT code, 6 runs (110 atoms): 105 to 1,560 s each on 16 vCPUs (AMD EPYC, Intel Xeon).", "levels of the glass in our DFT code, once with HSE06 and twice with dielectric-dependent PBE0, 6 runs (110 atoms): 203 to 401 s each on 16 vCPUs (AMD EPYC, Intel Xeon).", "melt and quench of the film with PET-MAD, 16 runs (162 atoms): 2,057 to 3,717 s each on 4 vCPUs (AMD EPYC).", "relaxation of the sheet on the film with PET-MAD and D3, 16 runs (198 atoms): 492 to 860 s each on 4 vCPUs (AMD EPYC, Intel Xeon).", "r²SCAN+rVV10 relaxation of the stack in our DFT code, 15 runs (198 atoms): 114 to 372 s each on 16 vCPUs (AMD EPYC, Intel Xeon).", "r²SCAN+rVV10 relaxation of the stack in our DFT code, with no result as it stopped with an error, 2 runs: 229 to 234 s each on 16 vCPUs (AMD EPYC)."]}